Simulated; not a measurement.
{"material": "amorphous Hf₅₂Ba₃₂Al₁₆ oxide", "nominal_atomic_percent": {"Al": 6.15, "Ba": 12.31, "Hf": 20.0, "O": 61.54}, "how_its_cells_were_made": "The learned potential PET-MAD-S 1.6 cooled 6 melts of about 99 atoms (starting temperature 4500 K) at 98 to 99 K/ps, with its pressure corrected to DFT's, to 45% of their starting temperature, and then to 300 K in a few ps. VASP, in r²SCAN+rVV10 without spin, then relaxed each glass's atoms and volume at 0 K. Springs kept the hot anions from pairing. So fast a quench leaves more disorder than a real glass has, and the composition may really crystallise or unmix.", "cell": "Number 3 of 6. One cell's values scatter about the glass's.", "atoms_in_the_cell": {"Al": 6, "Ba": 13, "Hf": 20, "O": 62}, "structure": {"method": "A learned potential's quench, last relaxed in r²SCAN+rVV10 by our DFT code.", "cubic_cell_side_angstrom": 11.757, "positions_angstrom": {"Al": [[0.15, 1.73, 2.84], [2.73, 2.41, 2.0], [8.18, 5.39, 4.21], [5.67, 4.82, 6.02], [11.04, 3.96, 0.51], [0.1, 6.9, 8.26]], "Ba": [[5.57, 8.39, 3.82], [7.84, 0.53, 9.01], [2.32, 8.63, 1.92], [11.09, 7.44, 11.49], [8.66, 2.17, 2.14], [4.92, 4.55, 2.87], [11.69, 10.92, 9.95], [8.82, 2.75, 6.1], [4.56, 10.26, 10.83], [8.14, 5.33, 8.85], [11.57, 0.27, 6.05], [4.86, 2.42, 11.19], [5.66, 7.96, 7.55]], "Hf": [[3.72, 4.48, 8.32], [2.53, 1.25, 8.49], [7.73, 10.68, 1.37], [4.9, 6.5, 11.48], [5.15, 0.13, 2.65], [2.46, 7.58, 9.42], [11.2, 5.45, 5.77], [11.46, 3.24, 8.69], [8.98, 9.51, 7.24], [9.66, 7.82, 3.29], [2.84, 6.58, 5.81], [7.73, 8.73, 10.06], [7.24, 11.55, 5.32], [2.94, 10.19, 6.99], [0.49, 8.62, 5.12], [1.74, 4.45, 10.94], [1.77, 3.33, 5.22], [10.83, 10.57, 1.93], [4.75, 1.63, 6.3], [8.16, 5.62, 0.82]], "O": [[8.9, 11.51, 6.85], [4.19, 10.36, 2.06], [10.53, 5.91, 7.73], [4.43, 1.89, 1.99], [9.28, 9.96, 9.33], [0.33, 1.44, 8.57], [5.24, 3.28, 5.31], [6.46, 0.46, 1.0], [4.77, 6.11, 5.15], [3.28, 0.71, 10.21], [2.8, 3.47, 0.57], [6.66, 1.13, 6.78], [7.94, 7.13, 3.94], [6.55, 10.1, 9.2], [0.94, 7.19, 6.72], [0.26, 9.81, 0.55], [1.55, 10.25, 5.49], [5.2, 0.32, 4.71], [1.02, 5.89, 9.46], [1.6, 11.19, 8.06], [10.74, 9.37, 6.43], [5.63, 4.99, 7.79], [4.8, 6.95, 1.63], [2.06, 7.66, 4.26], [7.41, 9.56, 5.9], [2.59, 1.81, 6.33], [9.13, 9.49, 2.34], [0.46, 5.3, 0.51], [8.55, 6.97, 11.04], [9.31, 4.24, 0.16], [4.1, 11.7, 7.38], [10.71, 7.2, 4.86], [10.91, 0.32, 3.12], [7.08, 9.39, 0.14], [1.21, 5.29, 4.9], [7.63, 4.71, 2.65], [0.53, 8.33, 9.22], [11.73, 3.37, 10.74], [6.83, 10.73, 3.22], [9.76, 4.7, 4.64], [8.17, 7.86, 8.21], [0.25, 2.3, 4.48], [11.04, 2.86, 1.82], [0.05, 3.69, 6.73], [9.72, 6.6, 1.8], [1.57, 1.17, 2.03], [8.28, 1.08, 4.35], [3.35, 9.19, 8.74], [7.37, 4.97, 5.69], [6.32, 5.05, 0.05], [9.52, 2.97, 8.61], [11.49, 9.1, 3.27], [2.71, 3.36, 3.48], [2.09, 3.35, 9.15], [3.13, 7.76, 11.25], [3.73, 8.54, 6.04], [3.68, 5.22, 10.35], [3.36, 6.56, 7.94], [5.91, 7.55, 10.18], [9.42, 11.53, 0.72], [3.0, 4.55, 6.49], [4.41, 2.52, 8.23]]}}, "density": {"method": "The volume that VASP's r²SCAN+rVV10 gave after the learned potential's quench.", "known_error": "It was 4% from the measured density (root mean square) in 45 oxide glasses and dense films.", "g_per_cm3": 6.65}, "thermal_conductivity": {"method": "Calculated by the harmonic theory of Allen and Feldman, in r²SCAN+rVV10 without spin, by our plane-wave PAW DFT code. That relaxed the cell's atoms again at its volume, to 0.003 eV/Å, and found its force constants by perturbation theory, at 500 eV and Γ. They were interpolated to 4×4×4 wavevectors, with the long-ranged forces of the Born charges. A mode's diffusivity sums its couplings to the others by the heat flux, and we gave that sum's delta function a Gaussian's standard deviation of 0.97 meV, which is four spacings of the lower half of the modes. The modes have Bose–Einstein statistics, and the structure is frozen at every temperature. Anharmonicity, the long free paths of sound waves, any electrons' heat and a film's interfaces are left out.", "known_error": "It usually reads low, and it failed its check on films. For about 55 bulk oxide glasses at room temperature, it gave a median 0.8 of the measured value, and 0.65 to 1.1 for eight in ten. About a quarter of those were measured as diffusivities, which we multiplied by our own heat capacities. For 19 oxide and nitride films the median was 0.8 too, but that range was 0.5 to 1.6, and it predicted the changes between one laboratory's films no better than assuming none. In–Zn and In–Ga–Zn oxides read 0.45 to 0.75, and no oxide of Hf or Zr could be checked. Other temperatures are nearly unchecked, and the cold values can be much lower still, as Si₃N₄'s was at 100 K.", "at_300_k_w_per_m_k": 0.578, "along_x_y_and_z_at_300_k_w_per_m_k": [0.577, 0.607, 0.55], "by_temperature_w_per_m_k": {"100 K": 0.328, "150 K": 0.422, "200 K": 0.492, "250 K": 0.542, "300 K": 0.578, "400 K": 0.623, "500 K": 0.648, "600 K": 0.664}}, "dielectric_response": {"method": "Perturbation theory in r²SCAN+rVV10 by our DFT code, on a shifted 2×2×2 mesh, with the ions' part from the harmonic modes at Γ. One soft mode can dominate that part in a cell.", "known_error": "These weren't themselves checked against measurements. In 356 oxide cells both constants were a median 2% above those of a method in VASP, whose static constant erred by about 25% against measured oxides. That one was 1.6 to 1.8 times too high for five of nine films with much La or Zr, and only 0.4 to 0.6 of the four highest measured constants, those of Nb₂O₅, SrTa₂O₆, LaLuO₃ and a bismuth borate.", "electronic_dielectric_constant": 3.5, "static_dielectric_constant": 13.6, "mean_born_charges_e": {"Al": 2.69, "Ba": 2.73, "Hf": 4.42, "O": -2.26}}, "run_times": ["r²SCAN+rVV10 relaxation, perturbation theory with a field and Allen–Feldman sums in our DFT code (101 atoms): 938 s on 16 vCPUs (AMD EPYC)."]}